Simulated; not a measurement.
{"formula": "BaAlNbO5", "space_group": "C2/c", "property": "point defect", "of": {"defect": "O vacancy", "site": ["O", "8f", 0.204, 0.4281, 0.8987]}, "method": {"name": "r²SCAN supercell at one k-point, searched from several starting structures in PBEsol, corrected for its size, and set against HSE06's band edges", "program": "VASP 6.6.1, with our DFT code for the band edges and the permittivity, and pydefect 0.10.1 for the correction", "known_error": "Seven anion vacancies' levels were 0.6 eV from measured ones on average; formation energies were 0.5 eV off for Schottky and Frenkel pairs, nearly all in halides, and a like calculation of neutral oxygen vacancies was 0.8 eV off."}, "notes": ["Only the nearest neighbours are listed, so longer bonds may be left out. In such a compound of Nb, HSE06's gap may be too wide as well as too narrow, and the levels' depths err with it. The edges' error also passes into the formation energies of charged states, and of those with a shallow or localised carrier.", "The remaining notes are on the crystal's structure and ground state.", "In a wide-gap oxide of Ti, V, Nb, Ta, Mo or W, the gap in r²SCAN is typically 0 to 15% below the measured edge of absorption, by our tests."], "caution": "Some of these results are doubtful; see the notes after them.", "structure": {"cell": {"a": 7.042, "b": 9.358, "c": 7.524, "beta": 114.39}, "sites": [["Ba", "4e", 0, 0.3321, 0.25], ["Al", "4e", 0, 0.6898, 0.25], ["Nb", "4a", 0, 0, 0], ["O", "4e", 0, 0.0556, 0.25], ["O", "8f", 0.0856, 0.1989, 0.605], ["O", "8f", 0.204, 0.4281, 0.8987]], "relaxed_in": "r²SCAN", "starting_structure": "a guess, made by putting other elements into a known structure and scaling its cell"}, "values": {"host_band_gap_eV": 4.48, "stable_charges": [2, 1, 0], "further_charges_may_be_stable": true, "transition_levels": [{"charges": "+2/+1", "above_valence_band_eV": 3.71, "below_conduction_band_eV": 0.78, "kind": "electron localised at the defect"}, {"charges": "+1/0", "above_valence_band_eV": null, "below_conduction_band_eV": null}], "formation_energy_with_fermi_level_at_valence_band_top_eV": {"+2": -6.41, "+1": -2.71, "0": null}, "formation_energy_with_fermi_level_in_mid_gap_eV": -1.93, "growth_for_these_energies": {"favours_the_defect": "most", "chemical_potentials_from_elements_at_0_K_eV": {"O": -3.8}, "in_equilibrium_with": ["the phases into which the crystal would decompose, in its place", "solid BaNb₂O₆ from the Materials Project", "solid Ba₅Nb₄O₁₅ from the Materials Project", "solid Ba₉Nb₁₀O₃₀ from the Materials Project"]}, "opposite_growth": {"chemical_potentials_from_elements_at_0_K_eV": {"O": -1.1}, "in_equilibrium_with": ["the phases into which the crystal would decompose, in its place", "O₂ gas at 1000 K and 1 bar"], "adds_to_formation_energy_eV": 2.7}, "unpaired_electrons": {"+2": 0, "+1": 1}, "capture_of_a_carrier": {"charge_before": 1, "captures": "hole", "zero_phonon_line_eV": 3.71, "relaxation_energy_eV": 1.05, "mean_phonon_energy_meV": 80, "huang_rhys_factor": 13.3, "classical_barrier_to_nonradiative_capture_eV": 1.67, "emission_peak_if_radiative_eV": 2.65, "emission_width_at_300_K_eV": 0.71}}, "ground_state": {"method": "r²SCAN", "program": "our DFT code", "energy_above_hull_meV_per_atom": 56, "magnetic_order": "none"}, "notes_on_the_results": {"notes": ["Charges from +2 to 0 were calculated, in a supercell of 80 atoms whose images lie 10.6 Å apart. There, at one mean-value k-point, away from Γ, VASP relaxed ten defect structures with PBEsol, and then, with r²SCAN, the best at each charge that the defect held. A relaxation stops, often at its first step in the second functional, once it is predicted to gain under 4 meV more in the first or 8 meV in the second, and that gain is counted. One that runs out of steps may have up to 50 meV left. The size correction (after Kumagai and Oba) uses a static permittivity of 13 to 146 by axis. Of three sites it is on the one that is lowest at a charge of +2, by 0.89 and 1.41 eV in PBEsol. Its other charges were started only there, and on another site its levels may differ.", "Aligned by the mean electrostatic potential, HSE06's valence-band top lies 0.74 eV below r²SCAN's, and its conduction-band bottom 0.32 eV above r²SCAN's, whose gap is 3.41 eV with the supercell's settings. Unless it is said below, a deep level stays put while those edges move, so its depth changes by that edge's shift.", "At the level (+2/+1) the electron is localised on a single Nb (one with 5 O neighbours). Its energy is taken from the orbital that it fills, in the distorted cell with that orbital empty, since r²SCAN would spread it out, and moves with the conduction-band bottom from r²SCAN to HSE06. The level (+1/0) isn't given: a further electron may well be held like the one before it, but this method can't show how deeply. It isn't known whether the defect can turn negative.", "At a charge of +2, one Al atom nearby moves 1.1 Å away from the site, and then has 4 O at 1.76 to 1.81 Å. At a charge of +1 the defect has the localised electron. 75% of its orbital is on one Nb, with 6% on one O nearby. The Nb's 5 bonds to O, of 1.89 to 2.04 Å, lengthen by between 0.02 and 0.10 Å.", "These energies put the crystal 56 meV per atom above its competing phases of other formulas, so it is taken as level with them, which narrows the chemical potentials' range or fixes them.", "At a charge of +1 the defect can capture a hole from the valence-band top, which frees 3.71 eV. The atoms then move, by 3.0 amu^½ Å in mass-weighted distance, and give 1.05 eV to phonons, so the emission peaks at 2.65 eV. Of that relaxation, 0.37 eV is the correction for the cell's size, mostly for the ions' polarisation beyond it. The motion and its forces are only those within the cell. By the forces that set off that motion, the phonons' mean energy is 80 meV, and so the Huang–Rhys factor is 13. That makes the band 0.68 eV wide at half its height in the cold, and 0.71 eV at 300 K. The two states' parabolas cross 1.7 eV up, which is the classical barrier to capture without light. Any error in HSE06's gap passes into these energies. Stiff modes rule the phonons' mean energy, so the Huang–Rhys factor is a lower bound. The hole is taken from its band's edge, though by this method it first traps itself in this crystal, by 0.91 eV, which would lower the zero-phonon line by as much. In our tests in GaN, this method's emission peaks were 0.15 to 0.9 eV too low.", "These further numbers aren't settled. By r²SCAN's own states, at +2, +1 and 0, without the trapped one, the metastable (+1/0) lies 0.51 eV below the conduction-band bottom.", "By this method an electron also traps itself in the perfect crystal, by 0.44 eV, so no more than the rest of its depth binds it to the defect.", "These numbers aren't settled, and are only for information. With the Fermi level at the valence-band top, the formation energy came out at 1.75 eV or less at a charge of 0. A bound isn't a run's energy, but that of the next charge with a weakly bound carrier added.", "O₂ is taken as no richer than at 1000 K and 1 bar, and all else is at 0 K. With the Fermi level less than 3.21 eV above the valence-band top its energy is below zero, so it would form until it had pushed the Fermi level back. No growth is in equilibrium with so unstable a crystal. Its own atoms' chemical potentials are on average 0.06 eV higher than those that are used, and one element's may be many times that, which would shift the formation energies, but not the levels."]}, "run_times": {"this_property": ["Our DFT code, r²SCAN single point (16 atoms, 45 k-points): 12 s on 4 vCPUs (Intel Xeon).", "Our DFT code, HSE06 single point with band energies (16 atoms, 24 k-points, bands at 5 k-points): 64 s on 16 vCPUs (Intel Xeon).", "Our DFT code, r²SCAN single point with band energies (16 atoms, 84 k-points, bands at 4 k-points): 24 s on 4 vCPUs (Intel Xeon).", "Our DFT code, r²SCAN DFPT Γ-point phonons, permittivity and Born charges with their ground state (16 atoms, 45 k-points, further k-points of its own for the field's response): 67 s on 16 vCPUs (Intel Xeon).", "Our DFT code, r²SCAN DFPT Γ-point phonons with their ground state (16 atoms, 160 k-points): 63 s on 16 vCPUs (Intel Xeon).", "pydefect, finite-size charge corrections, 11 runs: 2 to 9 s each on 4 vCPUs, summing to 41 s.", "Its runs, timed or not, include those on the perfect crystal, and any on an element, but not those behind its hull of competing phases."]}}